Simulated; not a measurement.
{"title": "The residual resistivity of Co2Si (space group Pnma) with Si on sites of Co, 6.2 for each 100 of all its sites, which is 9% of its Co sites", "composition, at.%": {"Co": 60.4, "Si": 39.6}, "the perfect crystal": "Co2Si (space group Pnma), Pnma (62)", "series": ["The residual resistivity of Co2Si (space group Pnma) with Si on sites of Co", "The residual resistivity of Co2Si (space group Pnma) with defects, about 6 for each 100 of all the crystal's sites", "The residual resistivity of silicides with Si on sites of the other element, about 6 for each 100 of all the crystal's sites"], "method": "The Kubo–Greenwood formula, summed by our own script on the levels and velocities of plane-wave PAW DFT in VASP 6.6.1, in PBEsol, r²SCAN and LDA, all on structures that PBEsol relaxed at 400 eV on 2×2×2 k-points. Each method has one self-consistent run on each cell, on 8 other inequivalent k-points, at 400 eV, with a Gaussian smearing of 0.1 eV and the PBE PAW datasets Si and Co. The moments are collinear and began parallel, but were free to turn over, and no other magnetic order was tried. Each spin's resistivity is fitted alone, and the two are combined in parallel, as if no spin flipped. PBEsol comes first, since r²SCAN tends to overestimate metals' moments. Since weak moments are easily lost, each run's charge first settled without spin, and moments of 0.8 μB on each Co then had 20 steps of plain mixing, before Pulay's. The atoms' relaxation lacked that care, and may have had smaller moments or none. A periodic cell conducts perfectly by itself, so each one's conductivity, as a mean over directions, was summed with an added scattering rate η of 0.1 to 0.5 eV (a Lorentzian's half width), and fitted to 1/(ρ + aη) + cη. The result is the cells' mean ρ, and the extrapolation is our own. The atoms are at rest, so it leaves out phonons, as well as grain boundaries, surfaces, spin–orbit coupling and localisation beyond the cell.", "structures found by": "Three supercells of different shapes each had 128 Co and 64 Si sites. In each, 12 random Co atoms were replaced by Si. Each cell was shaken and relaxed on the learned potential PET-MAD, and PBEsol then relaxed its atoms and its cell. The disorder is frozen in, and wasn't annealed. We didn't calculate whether the crystal would hold so much, or would hold it in this form, so a real film may instead have other defects, clusters or a second phase.", "our tests": "We compared about 680 of our results with about 3 defects for each 100 sites, in PBEsol, with the dilute limit by another method and program, which they needn't match exactly. In hosts with ample carriers, about 530 defects with no spin gave a median of 0.99 times that limit, with four fifths between 0.78 and 1.22 times, and all between 0.3 and 2.5. Another 70 weak scatterers, whose limit is under 5 µΩ·cm, gave 0.8 to 2.3 times, and 34 that were run with spin 0.2 to 1.9. In semimetals and other hosts with few carriers, 46 gave 0.1 to 3.3 times. That leaves out the cases that we call unresolved and ten whose guests lay in another place, and no larger amount was compared. The functionals share these errors, so their spread is no bound on them.", "lab check": "This method narrowly passed its lab check on crystals. r²SCAN (or PBEsol, for three with moments) was off by a factor of 1.32 on average, where our limit for passing is 1.35, against the measured residual resistivities of 21 crystals with 2 to 26% of vacancies or solutes. It gave 0.6 to 1.3 times the measured value, but 3.5 times for one nitride whose perfect crystal is unstable. It put in the right order all ten pairs that differ only in amount, and whose measured values differ by over 20%. None had interstitials or exchanged atoms, and none was of NiAl, TiN, Ru, Mo, Rh or Ir.", "doubts": ["Its moments began parallel, and its electrons' spins never flip. Unaligned moments or spin–orbit coupling could raise the value. r²SCAN tends to overestimate metals' moments.", "Some of these results are doubtful; see the notes after them."], "results": {"PBEsol": {"the residual resistivity, in µΩ·cm": 185, "the same from each cell alone, µΩ·cm": [193, 184, 177], "the same from η of 0.2 to 0.6 eV, µΩ·cm": 187, "the same for each spin alone, along the starting moments and against them, as a mean over the cells with spin, µΩ·cm": [320, 450], "the same for the perfect crystal, which should give zero, µΩ·cm": 43.2, "the perfect crystal's for each spin alone, µΩ·cm": [68.6, 117.4], "the perfect crystal's states there": 0.84}, "r²SCAN": {"the residual resistivity, in µΩ·cm": 173, "the same from each cell alone, µΩ·cm": [164, 183, 171], "the same from η of 0.2 to 0.6 eV, µΩ·cm": 179, "the same for each spin alone, along the starting moments and against them, as a mean over the cells with spin, µΩ·cm": [230, 740], "the same for the perfect crystal, which should give zero, µΩ·cm": 21.9, "the perfect crystal's for each spin alone, µΩ·cm": [43.2, 50.6], "the perfect crystal's states there": 0.52}, "LDA": {"the residual resistivity, in µΩ·cm": 171, "the same from each cell alone, µΩ·cm": [180, 169, 165], "the same from η of 0.2 to 0.6 eV, µΩ·cm": 177, "the same for each spin alone, along the starting moments and against them, as a mean over the cells with spin, µΩ·cm": [320, 370], "the same for the perfect crystal, which should give zero, µΩ·cm": 52.5, "the perfect crystal's for each spin alone, µΩ·cm": [87.0, 132.3], "the perfect crystal's states there": 0.99}}, "the methods' range, as % of their mean": 8, "the resistivity over the number of defects for each 100 of all the sites, µΩ·cm": {"PBEsol": 30, "r²SCAN": 28, "LDA": 27}, "the relaxed cells, in PBEsol": {"density, g/cm³": 7.43, "the perfect crystal's density, g/cm³": 7.9, "swelling over the perfect crystal with as many sites, % by volume (unsure by 0.5 points or more)": 2.2, "the largest principal strain of any cell against the perfect crystal, at equal volumes, % (unsure by up to 2 points)": 1.7, "shortest and typical distance from an atom of the first element to the nearest of the second, Å": {"Si–Si": [2.34, 2.53], "Si–Co": [2.17, 2.25], "Co–Co": [2.39, 2.49]}}, "the first cell": {"vectors, Å": [[-9.539, -3.684, -6.974], [-9.7, 3.679, 7.198], [0.084, 11.012, -7.069]]}, "notes_on_the_results": {"doubts": ["In PBEsol, r²SCAN and LDA the value may be too high, since it would fall by over 15% if each spin's were taken less the perfect crystal's, which should be zero.", "The perfect crystal should give zero, but gives 43 µΩ·cm in PBEsol, 22 µΩ·cm in r²SCAN and 52 µΩ·cm in LDA, as the fit can take low transitions between a crystal's own bands for scattering. This value may be too high by about as much.", "The perfect crystal has few or slow carriers, which so few k-points sample poorly, so with few or weak defects the value may be off severalfold.", "Any ferromagnetism of this crystal is weak, depends on the functional, and may not be the real crystal's."]}, "run_times": ["relaxations with the learned potential PET-MAD, and not DFT, 4 runs (192 atoms): 26 to 47 s each on 4 vCPUs (Intel Xeon).", "PBEsol test for moments, in VASP, 4 runs (192 atoms): 1,284 to 2,610 s each on 32 vCPUs (AMD EPYC).", "PBEsol relaxation, in VASP, 4 runs (192 atoms): 2,010 to 6,235 s each on 32 vCPUs (AMD EPYC, Intel Xeon).", "r²SCAN single point with optical matrix elements, in VASP, 6 runs (192 atoms): 5,843 to 13,492 s each on 32 vCPUs (AMD EPYC, Intel Xeon).", "PBEsol single point with optical matrix elements, in VASP, 6 runs (192 atoms): 3,435 to 7,411 s each on 32 vCPUs (AMD EPYC, Intel Xeon).", "LDA single point with optical matrix elements, in VASP, 6 runs (192 atoms): 3,910 to 7,497 s each on 32 vCPUs (AMD EPYC, Intel Xeon)."]}